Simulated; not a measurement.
{"formula": "SrCaBi3", "space_group": "Pnna", "property": "relaxed structure and formation energy", "method": {"name": "r²SCAN+rVV10", "program": "our DFT code"}, "notes": ["A learned potential took the relaxation's first steps, and DFT finished it. No distortion of lower symmetry was looked for, except any that an order of spins or orbitals brings, so the crystal may be unstable against one.", "The values with spin–orbit coupling rest on a further run, with no atom moved. All the others leave it out. In our tests on six compounds, our DFT code and VASP differed by 0.01 eV per atom on average in the coupling's effect on the formation energy.", "The hull is built from a list of measured and predicted phases of these elements, in the same method. Most of those were relaxed by a learned potential and then loosely by DFT, which in a few left the potential's cell as it was.", "Without spin–orbit coupling, which lowers free atoms of Tl, Pb, Bi and Po, the cohesive energy is too high.", "The states at the Fermi level are averaged over about 0.1 eV.", "A label such as Bi1 counts that element's sites, in the structure's order.", "The formation energy is relative to fcc Sr (ferromagnetic in r²SCAN+rVV10, unlike the real metal; the moments lower that metal by about 8 meV per Sr atom), fcc Ca and rhombohedral Bi.", "Our list of phases has no other structure of this formula, so none was compared."], "values": {"formation_energy_eV_per_atom": -0.809, "energy_above_hull_meV_per_atom": 2, "cohesive_energy_eV_per_atom": 3.17, "band_gap_eV": 0.0, "states_at_fermi_level_per_eV_per_atom": 0.25, "unenhanced_sommerfeld_coefficient_mJ_per_K2_per_mol_of_atoms": 0.6, "density_g_per_cm3": 7.55, "volume_Å3_per_atom": 33.21, "magnetic_order": "none", "formation_energy_with_spin_orbit_eV_per_atom": -0.795, "band_gap_with_spin_orbit_eV": 0.0, "states_at_fermi_level_with_spin_orbit_per_eV_per_atom": 0.28, "dimensions_of_bonding": 3, "is_polar": false, "nearest_neighbours_Å": {"Bi–Bi": 3.16, "Ca–Bi": 3.28, "Sr–Bi": 3.44}, "neighbours": {"Sr": "10 Bi (8 at 3.44 to 3.74 and 2 at 4.18 Å) and 2 Sr at 4.21 Å", "Ca": "8 Bi at 3.28 to 3.51 Å", "Bi1": "4 Bi (2 at 3.27 and 2 at 3.61 Å), 4 Ca (2 at 3.39 and 2 at 3.51 Å) and 2 Sr at 3.53 Å", "Bi2": "4 Bi at 3.16 to 3.61 Å, 2 Ca at 3.28 and 3.35 Å and 4 Sr (3 at 3.44 to 3.74 and 1 at 4.18 Å)"}, "lowest_mixture_of_other_formulas": [{"formula": "SrBi2", "space_group": "P2_1/m", "share_of_atoms": 0.55, "formation_energy_eV_per_atom": -0.726, "structure_is_by_analogy": true}, {"formula": "Ca11Bi10", "space_group": "I4/mmm", "share_of_atoms": 0.35, "formation_energy_eV_per_atom": -0.98, "structure_is_from": "the Materials Project"}, {"formula": "SrCaBi4", "space_group": "Pm", "share_of_atoms": 0.1, "formation_energy_eV_per_atom": -0.679, "structure_is_by_analogy": true}], "energy_above_that_mixture_meV_per_atom": 2}, "structure": {"cell": {"a": 15.088, "b": 6.753, "c": 6.519}, "sites": [["Sr", "4c", 0.25, 0, 0.0572], ["Ca", "4d", 0.5009, 0.25, 0.25], ["Bi", "4d", 0.0618, 0.25, 0.25], ["Bi", "8e", 0.149, 0.5624, 0.9238]], "relaxed_in": "r²SCAN+rVV10", "before_relaxation": {"source": "a calculated one from the Alexandria database", "space_group": "Pnna", "cell": {"a": 15.285, "b": 6.829, "c": 6.588}, "sites": [["Sr", "4c", 0.25, 0, 0.0585], ["Ca", "4d", 0.501, 0.25, 0.25], ["Bi", "4d", 0.0596, 0.25, 0.25], ["Bi", "8e", 0.1489, 0.5629, 0.9233]]}}, "notes_on_the_results": {"notes": ["The relaxed crystal is itself among the listed phases, one from Alexandria.", "No moments survive from a start with parallel spins.", "Its electrons could fill whole bands, but these overlap the next by at least 1.10 eV."], "on_the_method": {"known_error": "On compounds with a large volume per atom in our tests, it missed measured formation enthalpies by 0.06 eV per atom and volumes by 1.7% on average. Its competing phases and elements may have used any of our builds. Put on one zero, their energies agreed within 0.13 meV per atom in nine of ten, but about one magnetic run in fifty ended in another state."}}, "run_times": {"relaxation_and_ground_state": ["The learned potential PET-MAD, first guess at the structure, which DFT may not use (20 atoms): 17 s on 4 vCPUs (AMD EPYC).", "Our DFT code, r²SCAN+rVV10 single point (20 atoms, 18 k-points, spin-polarised): 49 s on 4 vCPUs (Intel Xeon).", "Our DFT code, r²SCAN+rVV10 single point, 3 runs (20 atoms): from 15 s (60 k-points, light settings) to 29 s (60 k-points, spin-polarised, light settings) on 16 vCPUs, summing to 62 s.", "Our DFT code, r²SCAN+rVV10 relaxation (20 atoms, 60 k-points, 6 steps): 17 s on 16 vCPUs (AMD EPYC).", "Our DFT code, r²SCAN+rVV10 single point with band energies (20 atoms, 72 k-points, bands at 94 k-points): 49 s on 16 vCPUs (Intel Xeon).", "Our DFT code, r²SCAN+rVV10 single point with density of states (20 atoms, 36 k-points, 288-point k-mesh for the density of states): 22 s on 16 vCPUs (AMD EPYC).", "Our DFT code, r²SCAN+rVV10+SOC single point with density of states (20 atoms, 36 k-points, 288-point k-mesh for the density of states): 2.4 min on 16 vCPUs (Intel Xeon).", "Together these used 83 vCPU-minutes."]}}